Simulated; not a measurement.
{"formula": "MgHf2N3", "space_group": "Pnma", "property": "electric field gradients and quadrupole couplings", "method": {"name": "r²SCAN", "program": "dft", "known_error": "In our tests on 74 crystals, 83 quadrupole couplings of various elements lay typically 10% from the measured ones, and within 25% four times in five, though small ones can be far off."}, "notes": ["The gradients are for atoms at rest. Vzz is the tensor's principal value of largest size. A coupling is the size of eQVzz/h, for the isotope's tabulated quadrupole moment Q (Stone, IAEA, INDC(NDS)-0833, 2021). A site's number counts its element's sites in the structure's order.", "Spin–orbit coupling is left out, which can move the gradients at and beside Hf. In our tests it moved some heavy elements' by next to nothing, and Bi's in Bi₂Se₃ by over half."], "caution": "Some of these results are doubtful; see the notes after them.", "structure": {"cell": {"a": 6.336, "b": 4.472, "c": 9.488}, "sites": [["Mg", "4c", 0.1205, 0.25, 0.0809], ["Hf", "4c", 0.123, 0.25, 0.7535], ["Hf", "4c", 0.1285, 0.25, 0.4169], ["N", "4c", 0.37, 0.25, 0.5863], ["N", "4c", 0.3738, 0.25, 0.9175], ["N", "4c", 0.3778, 0.25, 0.2504]], "relaxed_in": "r²SCAN", "starting_structure": "a calculated one from the Alexandria database"}, "values": {"sites": {"Mg": {"Vzz_1e21_V_per_m2": -0.32, "asymmetry": 0.7, "isotope": "25Mg", "quadrupole_coupling_size_MHz": 1.54, "highest_NQR_line_MHz": 0.43}, "Hf1": {"Vzz_1e21_V_per_m2": -5.21, "asymmetry": 0.53, "isotope": "177Hf", "quadrupole_coupling_size_MHz": 424, "highest_NQR_line_MHz": 88.3}, "Hf2": {"Vzz_1e21_V_per_m2": -2.01, "asymmetry": 0.39, "isotope": "177Hf", "quadrupole_coupling_size_MHz": 164, "highest_NQR_line_MHz": 34.6}, "N1": {"Vzz_1e21_V_per_m2": -0.78, "asymmetry": 0.35, "Vzz_axis": "towards a neighbouring Hf", "isotope": "14N", "quadrupole_coupling_size_MHz": 0.384, "highest_NQR_line_MHz": 0.322}, "N2": {"Vzz_1e21_V_per_m2": 0.4, "asymmetry": 0.45, "Vzz_axis": "along its bonds to Hf and Mg", "isotope": "14N", "quadrupole_coupling_size_MHz": 0.199, "highest_NQR_line_MHz": 0.172}, "N3": {"Vzz_1e21_V_per_m2": 0.37, "asymmetry": 0.12, "Vzz_axis": "at 20° to its shortest bond (to Mg)", "isotope": "14N", "quadrupole_coupling_size_MHz": 0.183, "highest_NQR_line_MHz": 0.143}}}, "ground_state": {"method": "r²SCAN", "program": "dft", "energy_above_hull_meV_per_atom": 5, "magnetic_order": "none"}, "notes_on_the_results": {"notes": ["At N2, a coarser mesh of k-points changes the gradient by 19%.", "At N3, a coarser mesh of k-points changes the gradient by 11%.", "By Löwdin's projections, N1's p orbital along the axis of Vzz holds 1.50 electrons, and the two across it 1.53 each on average; N2's p orbital along the axis of Vzz holds 1.47 electrons, and the two across it 1.45 each on average; N3's p orbital along the axis of Vzz holds 1.52 electrons, and the two across it 1.47 each on average. These counts move charge from anions to cations, so they compare only between sites with like neighbours, and to about 0.03 electron. In our tests an imbalance of under 0.2 electron followed the gradient poorly.", "At Mg, Hf1 and Hf2, a coarser mesh of k-points may change the gradient by up to a quarter, or by 0.04 × 10²¹ V/m² where it is small."]}, "run_times": {"this_property": ["r²SCAN single point with electric field gradients, 2 runs (24 atoms): 21 s (336 k-points) and 31 s (700 k-points) on 16 vCPUs (AMD EPYC).", "r²SCAN single point (24 atoms, 336 k-points): 32 s on 16 vCPUs (AMD EPYC).", "Together these used 22 vCPU-minutes."]}}